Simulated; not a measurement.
{"formula": "TaNbO2N2", "space_group": "C2/m", "property": "spin–orbit splittings at the band edges", "method": {"name": "r²SCAN with spin–orbit coupling", "program": "dft", "known_error": "In our tests on 11 semiconductors with no atom heavier than tellurium, r²SCAN's split-off energies were typically 5% under the measured ones (in Carrier and Wei, arXiv:cond-mat/0403409), while its gaps are usually too narrow, and its spin splittings have had only one test against measurement (Sakano et al., arXiv:1205.3005)."}, "notes": ["The bands, and so the gap, were made self-consistent with spin–orbit coupling, with no atom moved.", "The crystal has an inversion, which with time reversal keeps every level twofold, so no band's spins are split.", "Coordinates of k are in the reciprocal axes of the conventional cell.", "The remaining notes are on the crystal's structure and ground state.", "The gap in r²SCAN is typically 20 to 30% too narrow, by our tests."], "values": {"r²SCAN_gap_without_the_coupling_eV": 2.33, "r²SCAN_gap_with_the_coupling_eV": 2.33, "valence_top_at": "near k = (0, 0.33, 0)", "conduction_bottom_at": "near k = (0.21, 0, 0.21)", "valence_spin_splitting_meV": 0, "valence_spin_splitting_coefficient_α_eV_Å": 0, "conduction_spin_splitting_meV": 0, "conduction_spin_splitting_coefficient_α_eV_Å": 0}, "structure": {"cell": {"a": 13.086, "b": 3.855, "c": 6.746, "beta": 107.77}, "sites": [["Ta", "4i", 0.1046, 0, 0.211], ["Nb", "4i", 0.1857, 0, 0.8065], ["O", "4i", 0.1411, 0, 0.5068], ["O", "4i", 0.3681, 0, 0.7905], ["N", "4i", 0.0539, 0, 0.8625], ["N", "4i", 0.2575, 0, 0.148]], "relaxed_in": "r²SCAN", "starting_structure": "a calculated one, made by putting other elements into a structure from the Materials Project or the Crystallography Open Database and relaxing it with the learned potential PET-OMat"}, "ground_state": {"method": "r²SCAN", "program": "dft", "energy_above_hull_meV_per_atom": 41, "magnetic_order": "none"}, "notes_on_the_results": {"notes": ["Without the coupling, neither edge is a threefold level that lies clear of the other bands, so no split-off energy is given."]}, "run_times": {"this_property": ["r²SCAN+SOC single point with band energies (12 atoms, 72 k-points, with a search for the band edges over many further k-points): 11 s on 16 vCPUs (AMD EPYC)."]}}